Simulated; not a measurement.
{"step": "SiH2Cl2* → SiH2Cl* + Cl*", "covered_by": "acac*, 4 in the cell, or 2.6 a nm²", "abbreviations": {"acac": "acetylacetonate, C5H7O2"}, "face": "CoSi(100)", "about": "Part of a network of reactions for the thermal atomic layer deposition of CoSi on itself. The slab was cut from the crystal at rev-vdW-DF2's lattice (a = 4.419 Å), and is 7.5 Å thick, with its lowest 50% of atoms held and Co and Si outermost. In rev-vdW-DF2 it had the lowest surface energy, by only 1 to 3%, of 29 endings of 6 low-index faces that aren't polar, each in its smallest cell, at chemical potentials midway between those of the film's equilibria with its two neighbouring solids. In rev-vdW-DF2's tests of this slab with Cl, CO and an adatom, a finer k-mesh than the energies' moved an energy of adsorption by up to 0.008 eV (0.5%), a wider cell (where the site was the same) by 0.005 eV (0.3%), and more held layers by 0.01 eV (0.7%), where the percentages are of those energies' mean size. The clean slab has no moment in rev-vdW-DF2, but r²SCAN+rVV10 has a magnetic state that is 20 meV an atom lower, which isn't used.", "method": "Plane-wave PAW DFT in our DFT code. rev-vdW-DF2 made the structures and vibrations, from starts that learned potentials proposed, and r²SCAN+rVV10, optB88-vdW and RPBE are single points on those structures. optB88-vdW is close kin to rev-vdW-DF2, so their agreement shows little. RPBE has no dispersion, so it binds large fragments too weakly, to the slab and to each other. A star marks what is adsorbed. Energies are electronic, with no zero-point energy unless they say so. PET-MAD ran with D3 dispersion. The slab is Co64Si64, with its lowest 64 atoms held, in a cell of 1.56 nm² by 25 Å, with a dipole correction. Its k-mesh is 2×2 shifted for structures and 2×2 shifted for energies, which are extrapolated from a Gaussian smearing of 0.2 eV. Each energy had a search for lower electronic states. rev-vdW-DF2's also tested for a magnet, and the other methods have spin only where it found one. In a bond or a structure the slab's atoms are marked (s) and the layer's (l), and z is from the slab's highest atom under the layer alone. Atoms count as bonded within 1.22 times the sum of their covalent radii plus 0.1 Å, and hollows of different stacking aren't told apart. Wavenumbers are with the slab held still, so by the reduced mass the stretch of a bond to one of its atoms is too low, by up to about half where that atom is much the lighter. The layer is held still too, so the stretch of a heavy atom's bond to one of its light atoms can be several times too low. The layer's copies are spectators, and whatever the equation names is added to them. Every structure has that same count, which stay whole on the slab but are arranged anew, and its energy is taken against the layer alone, as its own search arranged it, which needn't be the lowest way. What is added can squeeze the spectators into the rest of a small cell, which can cost more than on a wide face at this coverage. Only a metal atom that is added, bare or in a complex, may bond to spectators, and not if one of its ligands is their like. Any other bond to one counts as another species, and so as another step. Whether such a layer would form, or last at a process's temperature, isn't tested here. Each reactant and product is at its lowest found, in a cell of its own with the whole layer. But SiH2Cl2* was sought by landing the free molecule, so a lower form may lie behind a barrier. A path may pass through such a form, and the values still count from the given one.", "the_layer_alone_in_rev-vdW-DF2": {"copies_by_their_bonds": {"C to 1 Co (×3); O to 1 Si (×2)": 1, "C to 1 Co (×2); O to 1 Si (×2)": 1, "C to 1 Co; C to 1 Co and 1 Si; O to 1 Si (×2)": 1, "O to 1 Co; O to 1 Si": 1}}, "search": "The learned potential PET-MAD began 18 scans and 40 guesses with the bonds half made, tried tops in 64 further arrangements of the spectators, and refined the lowest. DFT tried 1 of its lowest paths, and a lower one may exist. Moves between sites, of the spectators too, are taken to be faster than the step.", "known_errors": ["Against 15 barriers of small molecules on Ru, Rh, Ir and NiAl, derived from measurements (three are those of functionals that match molecular beams, one of them RPBE), the mean absolute error was 0.41 eV (46% of the mean size) in rev-vdW-DF2, 0.50 (55%) in r²SCAN+rVV10, 0.35 (39%) in optB88-vdW and 0.16 (18%) in RPBE. On average rev-vdW-DF2 put the 7 from the gas 0.56 eV (77%) too low, the 5 splittings on the surface 0.29 eV (31%) too low and the 3 recombinations 0.28 eV (22%) too high. In rev-vdW-DF2, 29 differences between them of over 0.2 eV (0.87 on average) were 58% off, and 86% had the right sign. So rev-vdW-DF2 missed our pass mark (0.2 eV and 25%, with differences under 50% off and 85% right in sign). RPBE met it. Trends between faces are barely tested. No measured case had a halogen, a precursor or a large ligand, or was on Mo or a silicide.", "That check is of clean faces. Among spectators only two values were checked, water's binding among O on Ru and CO's barrier to burning among O on Rh (with 0.44 of a layer, against the measured 0.5), and the mean absolute error was 0.18 eV (20% of the mean size) in rev-vdW-DF2, 0.33 (37%) in r²SCAN+rVV10, 0.18 (21%) in optB88-vdW and 0.27 (30%) in RPBE. These are too few for a pass.", "A lower arrangement may exist. A fragment that is no step's reactant has seldom had such a start.", "Of 161 random states and tops on covered faces, a search twice as long from another seed found one lower by over 0.1 eV for 29 (18%), by 1.12 eV at most, and only a higher one for 25. It found one for 1 of the 2 that had none.", "In 14 random cases with no spin in the narrower cells, VASP's r²SCAN+rVV10 gave the saddles' heights over their two ends within 0.008 eV of this program's on average (1.0% of their mean size), and 0.04 eV at worst."], "outcome": "The top is a saddle that was converged on DFT's forces, with a negative curvature along its mode. DFT relaxations from its two sides gave the structures before and after it. Those could stop at 0.05 eV/Å, so either may be a shelf and no true minimum.", "top_above_the_reactants_eV": {"covered": {"rev-vdW-DF2": 0.95, "r²SCAN+rVV10": 0.79, "optB88-vdW": 1.11, "RPBE": 1.53, "range": "0.74 eV, 68% of their mean size (0.32 eV without RPBE)"}, "clean": {"rev-vdW-DF2": 0.42, "r²SCAN+rVV10": 0.46, "optB88-vdW": 0.41, "RPBE": 0.38}}, "top_above_the_free_molecule_eV": {"covered": {"rev-vdW-DF2": 0.43, "r²SCAN+rVV10": 0.25, "optB88-vdW": 0.45, "RPBE": 1.69, "range": "1.44 eV, 204% of their mean size (0.20 eV without RPBE)", "signs": "agree"}, "clean": {"rev-vdW-DF2": -1.24, "r²SCAN+rVV10": -1.42, "optB88-vdW": -1.19, "RPBE": -0.34}}, "top_above_the_products_eV": {"covered": {"rev-vdW-DF2": 1.41, "r²SCAN+rVV10": 1.45, "optB88-vdW": 1.49, "RPBE": 1.52, "range": "0.11 eV, 7% of their mean size (0.08 eV without RPBE)"}, "clean": {"rev-vdW-DF2": 0.62, "r²SCAN+rVV10": 0.74, "optB88-vdW": 0.48, "RPBE": 0.43}}, "reaction_energy_eV": {"covered": {"rev-vdW-DF2": -0.46, "r²SCAN+rVV10": -0.66, "optB88-vdW": -0.38, "RPBE": 0.01, "range": "0.67 eV, 177% of their mean size (0.28 eV without RPBE)", "signs": "too near zero to tell"}, "clean": {"rev-vdW-DF2": -0.2, "r²SCAN+rVV10": -0.28, "optB88-vdW": -0.08, "RPBE": -0.05}}, "rise_of_the_top_from_the_clean_face_eV": {"rev-vdW-DF2": 1.67, "r²SCAN+rVV10": 1.67, "optB88-vdW": 1.65, "RPBE": 2.03, "range": "0.38 eV, 22% of their mean size (0.02 eV without RPBE)", "signs": "agree"}, "rates": {"about": "By transition-state theory, at kT/h over the highest in free energy of the top and the two sides, with no tunnelling, diffusion or count of equivalent paths. Where two fragments meet, a constant is per site, and is to be multiplied by both coverages. The adsorbate's atoms vibrate harmonically on a rigid slab, with imaginary modes and those under 50 cm⁻¹ raised to that, which understates the entropy of what is loosely bound. They leave out the layer's own vibrations and the entropy of its arrangements.", "°C": [200, 300, 400], "forward": {"rev-vdW-DF2_zero_point_change_to_the_top_eV": -0.05, "rev-vdW-DF2_prefactor_over_the_top_at_300_°C_per_s": "2.8e+11", "log10_rate_constant_per_s": {"rev-vdW-DF2": [1.9, 3.6, 4.8], "r²SCAN+rVV10": [3.6, 5.0, 6.0], "optB88-vdW": [0.2, 2.2, 3.6], "RPBE": [-4.2, -1.5, 0.4], "range": [7.8, 6.5, 5.6], "range_without_RPBE": [3.4, 2.8, 2.4]}}, "backward": {"rev-vdW-DF2_zero_point_change_to_the_top_eV": -0.03, "rev-vdW-DF2_prefactor_over_the_top_at_300_°C_per_s": "1.2e+13", "log10_rate_constant_per_s": {"rev-vdW-DF2": [-1.7, 0.9, 2.8], "r²SCAN+rVV10": [-2.0, 0.6, 2.5], "optB88-vdW": [-2.5, 0.3, 2.2], "RPBE": [-2.8, 0.0, 2.0], "range": [1.1, 0.9, 0.8], "range_without_RPBE": [0.8, 0.6, 0.6]}}, "from_the_gas": {"about": "Of an ideal gas that is trapped at every collision, and then either leaves or takes this step, on 15 sites a nm². It assumes a free way to where the path begins, which may be a ready hole in the layer, so the real chance may be orders of magnitude lower.", "collisions_per_site_and_s_at_10_Pa": [8000.0, 7300.0, 6700.0], "log10_chance_per_collision_if_the_way_in_is_free": {"rev-vdW-DF2": [-9.4, -8.4, -7.7], "r²SCAN+rVV10": [-7.5, -6.9, -6.4], "optB88-vdW": [-9.5, -8.6, -7.9], "RPBE": [-22.7, -19.5, -17.1], "range": [15.2, 12.6, 10.7], "range_without_RPBE": [2.0, 1.7, 1.5]}}}, "in_rev-vdW-DF2": {"apart": {"SiH2Cl2*": "it lies clear of the slab", "Cl*": "Cl to 1 Co and 1 Si", "SiH2Cl*": "Si to 2 Co and 2 Si; H to 1 Co"}, "along_the_path": {"before": {"eV_against_the_top_on_the_structures_mesh": -0.23, "parting_Si2–Cl5_Å": 2.3, "bonded": "Si to 1 Co and 1 Si; H to 1 Co; Cl to 1 Co"}, "top": {"eV_against_the_top_on_the_structures_mesh": 0.0, "parting_Si2–Cl5_Å": 2.62, "bonded": "Si to 2 Co and 1 Si; H to 1 Co; Cl to 1 Co"}, "after": {"eV_against_the_top_on_the_structures_mesh": -0.12, "parting_Si2–Cl5_Å": 3.34, "bonded": "Si to 2 Co and 1 Si; H to 1 Co; Cl to 1 Co"}}, "at_the_top": {"bonds_to_the_slab_Å": {"Si2–Co(s)": [2.27, 2.55], "Si2–Si(s)": [2.58], "H3–Co(s)": [1.52], "Cl5–Co(s)": [2.31]}, "own_bonds_Å": {"Cl1–Si2": 2.14, "Si2–H3": 1.84, "Si2–H4": 1.49, "Si2–Cl5": 2.62}, "bader_charge_e": -0.54, "bader_charges_e": {"Cl1": -0.74, "Si2": 1.73, "H3": -0.32, "H4": -0.63, "Cl5": -0.58}, "work_function_eV": {"the_layer_alone": 3.63, "with_it": 3.42}, "wavenumbers_cm-1": "61i 75 82 90 146 174 209 254 442 483 668 776 882 1884 2094", "to_the_nearest_spectators_Å": ["Cl1–H(l) 2.85", "Cl5–H(l) 2.95", "Cl5–O(l) 3.28"], "structure_Å": "Cl1 0.00 0.00 2.75; Si2 -0.77 -1.55 1.49; H3 -2.41 -0.72 1.35; H4 -1.33 -2.43 2.56; Cl5 1.11 -3.31 2.00; Co(s) 0.15 -1.56 -0.89; Si(s) -1.46 -3.29 -0.28; Co(s) -2.29 -1.09 -0.12; Co(s) 0.72 -4.07 -0.15; H(l) 0.52 2.57 1.63; H(l) 2.89 -1.43 3.41; O(l) 4.38 -3.22 1.80"}}, "notes": ["SiH2Cl2* is bound differently on the clean face (Si to 1 Co; H to 1 Co; Cl to 1 Co), so the two faces' values are of unlike states.", "Some of the clean face's values are from a cell of another width.", "In RPBE the reactant lies above the free molecule at this structure, so barriers and rates from that state mean little there."], "doubts": ["Some of these results are doubtful; see the notes after them."], "notes_on_the_results": {"doubts": ["On PET-MAD 10 of 56 starts of SiH2Cl2* broke up, so it may split where it reaches the slab, as most of those starts put it in a ready hole in the layer. Its state is only the lowest that stayed whole.", "In rev-vdW-DF2 1 of 3 starts of SiH2Cl2* on the clean face didn't stay as they were. The lowest of those became SiHCl2* + H*, 0.18 eV above the given state, which may be short-lived.", "On PET-MAD 21 of 112 starts of SiH2Cl2* on the clean face broke up, so it may split as it lands. Its state is only the lowest that stayed whole.", "In rev-vdW-DF2 the minimum just after the top is shallow, and lies about 1.30 eV above the products' own states. The way on from there wasn't followed, so the barrier may be too low."]}, "run_times": ["a search for a fragment's layers with the learned potential PET-MAD (268 atoms): 9,609 s on 16 vCPUs (AMD EPYC).", "anneals by molecular dynamics, and relaxations with a learned potential, and not DFT (184 atoms): 136 s on one shared H100.", "relaxations with a learned potential, and not DFT (184 atoms): 2 s on one shared H100.", "rev-vdW-DF2 relaxation of a slab in our DFT code, 4 runs (184 atoms): 421 to 984 s each on 16 vCPUs (AMD EPYC).", "rev-vdW-DF2 single point on a slab in our DFT code, with a search for lower electronic states, 4 runs (184 to 189 atoms): 63 to 3,246 s each on 16 vCPUs (AMD EPYC, Intel Xeon).", "a search for a fragment's poses with the learned potential PET-MAD (133 atoms): 1,184 s on 16 vCPUs (AMD EPYC).", "a search for a step's saddles with the learned potential PET-MAD, 2 runs (133 to 189 atoms): 2,048 to 4,394 s each on 16 vCPUs (AMD EPYC, Intel Xeon).", "a search for a fragment's poses among spectators with the learned potential PET-MAD (189 atoms): 3,839 s on 16 vCPUs (Intel Xeon).", "rev-vdW-DF2 search for a saddle and its ends in our DFT code, with the learned potential PET-MAD choosing the steps (189 atoms): 1,008 s on 16 vCPUs (AMD EPYC).", "r²SCAN+rVV10 single point on a slab in our DFT code, with a search for lower electronic states, 2 runs (184 to 189 atoms): 225 to 617 s each on 16 vCPUs (AMD EPYC, Intel Xeon).", "optB88-vdW single point on a slab in our DFT code, with a search for lower electronic states, 2 runs (184 to 189 atoms): 78 to 91 s each on 16 vCPUs (AMD EPYC, Intel Xeon).", "RPBE single point on a slab in our DFT code, with a search for lower electronic states, 2 runs (184 to 189 atoms): 57 to 103 s each on 16 vCPUs (AMD EPYC, Intel Xeon).", "rev-vdW-DF2 force constants of an adsorbate by finite differences in our DFT code (189 atoms): 1,036 s on 16 vCPUs (AMD EPYC)."]}